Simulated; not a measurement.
{"formula": "Cs3TcF7", "space_group": "P4/mbm", "property": "effective masses", "method": {"name": "r²SCAN without spin–orbit coupling or phonons, as the bare bands' conductivity masses, averaged over each edge's carriers at 300 K", "program": "The DFT code and BoltzTraP2 26.3.1"}, "notes": ["A carrier's mass is the harmonic mean over directions.", "The distance to the next band is the least at one k-point, among the states within 0.1 eV of the edge.", "A density-of-states mass is that of one band with both spins which would hold as many carriers.", "The moments are held in their order, which a real crystal may have lost at 300 K. Another order, even of nearly the same energy, can halve or double a heavy mass.", "Values are capped at 50 mₑ. A heavier mass is only rough, and the interpolation's noise can make it far too light.", "The remaining notes are on the crystal's structure and ground state.", "r²SCAN can choose the wrong magnetic order, or give one to a crystal that really has none."], "caution": "Some of these results are doubtful; see the notes after them.", "values": {"electron_mass_mₑ": "over 50", "electron_masses_by_direction_mₑ": {"in the ab plane": "over 50", "along c": 30}, "electron_density_of_states_mass_mₑ": 18, "effective_density_of_conduction_states_at_300_K_per_cm3": 2e+21, "conduction_bottom_at": "Γ", "distance_to_the_next_conduction_band_of_its_spin_eV": 0.0, "distance_to_the_conduction_bottom_of_the_other_spin_eV": 1.47, "hole_mass_mₑ": "over 50", "hole_masses_by_direction_mₑ": {"in the ab plane": "over 50", "along c": 37}, "hole_density_of_states_mass_mₑ": 24, "effective_density_of_valence_states_at_300_K_per_cm3": 3e+21, "valence_top_at": "Z", "distance_to_the_next_valence_band_of_its_spin_eV": 0.0, "distance_to_the_valence_top_of_the_other_spin_eV": 0.66}, "structure": {"cell": {"a": 8.466, "c": 6.357}, "sites": [["Cs", "2a", 0, 0, 0], ["Cs", "4h", 0.1901, 0.6901, 0.5], ["Tc", "2d", 0, 0.5, 0], ["F", "2b", 0, 0, 0.5], ["F", "4g", 0.1621, 0.6621, 0], ["F", "8k", 0.3873, 0.8873, 0.2196]], "relaxed_in": "r²SCAN", "starting_structure": "a calculated one from the Alexandria database"}, "ground_state": {"method": "r²SCAN", "program": "dft", "energy_above_hull_meV_per_atom": 0, "magnetic_order": "ferromagnetic", "kind_of_order_is_decided_in_this_method": false}, "notes_on_the_results": {"notes": ["Electrons, whose edge lies at Γ: 210 mₑ in the ab plane and 30.1 along c, with a harmonic mean of 70. Their density-of-states mass, that of one band with both spins which would hold as many carriers as all their valleys do, is 18.4 mₑ. At the edge's own wavevector, the next band of its spin lies 0.03 eV higher. Among the states within 0.1 eV of the edge, that vertical distance falls to zero. The other spin's edge lies about 1.47 eV higher.", "Holes, whose edge lies at Z: 170 mₑ in the ab plane and 37.0 along c, with a harmonic mean of 77. Their density-of-states mass, that of one band with both spins which would hold as many carriers as all their valleys do, is 24.1 mₑ. At the edge's own wavevector, the next band of its spin lies 0.03 eV lower. Among the states within 0.1 eV of the edge, that vertical distance falls to zero. The other spin's edge lies about 0.66 eV lower.", "The interpolation failed our checks on a uniform k-mesh of 175 points, so these masses are from one of 300, with any finer points near the band edges.", "The remaining notes are on the crystal's structure and ground state.", "The magnetic order is undecided, since the lowest states are too close to rank with confidence.", "The gap depends on the order: in r²SCAN and on the same k-points, another state, with opposed spins and no net moment, has a gap that is 0.07 eV wider.", "Without a U, the gap in r²SCAN of a compound with moments on an open d shell can be several times too narrow."], "on_the_method": {"known_error": "We have no test on magnets or on bands as narrow as its electrons' and holes', whose masses depend strongly on the functional, and whose real carriers often hop as small polarons."}}, "run_times": {"this_property": ["r²SCAN single point with band energies, 8 runs (22 atoms, 150 k-points, spin-polarised): from 38 s (bands at 45 k-points) to 2.6 min (bands at 320 k-points) on 16 vCPUs (Intel Xeon), summing to 12 min.", "BoltzTraP2, band interpolation and Boltzmann transport, 2 runs (22 atoms, 12 bands): 4 s (29 irreducible k-points) and 5 s (141 irreducible k-points) on 4 vCPUs.", "Together these used 3.3 vCPU-hours."]}}